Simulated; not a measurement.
{"formula": "CaMn2O4", "space_group": "Pbcm", "property": "magnetic ordering temperature, exchange couplings and magnons", "method": {"name": "r²SCAN linear response, with a classical Monte Carlo", "program": "The DFT code and UppASD 6.0.2"}, "notes": ["The spins are turned slightly, with all the electrons free to relax, and the energy is mapped on E = −Σ J e·e over pairs of unit vectors, so a positive J favours parallel spins.", "The magnons are from linear spin-wave theory without anisotropy.", "The response leaves out the U with which the crystal was relaxed.", "The Curie–Weiss temperature is much rougher than an ordering temperature, and can have the wrong sign where couplings compete.", "A coupling's neighbours are the number of such pairs that an atom of its first site has, on average.", "With the same couplings, quantum spins S would have mean-field and Curie–Weiss temperatures (S + 1)/S times as large as these classical ones.", "The remaining notes are on the crystal's structure and ground state.", "In our tests on oxides, the gap in r²SCAN with a U missed measured ones by 0.5 eV on average, and was about as often too wide as too narrow.", "r²SCAN+U can choose the wrong magnetic order, or give one to a crystal that really has none."], "values": {"neel_temperature_K": 184, "mean_field_temperature_K": 277, "curie_weiss_temperature_K": -116, "model_keeps_the_order": true, "magnon_bandwidth_meV": 53, "fastest_magnon_speed_km_per_s": 9.2, "mean_spins_with_what_they_induce_μB": {"Mn": 3.93}, "chief_couplings": [{"pair": "Mn–Mn", "distance_Å": 2.91, "neighbours": 1, "spins": "opposed", "J_meV": -24.8}, {"pair": "Mn–Mn", "distance_Å": 3.05, "neighbours": 1, "spins": "opposed", "J_meV": -3.8}, {"pair": "Mn–Mn", "distance_Å": 3.16, "neighbours": 2, "spins": "opposed", "J_meV": -4.3}, {"pair": "Mn–Mn", "distance_Å": 3.22, "neighbours": 1, "spins": "parallel", "J_meV": -6.0}, {"pair": "Mn–Mn", "distance_Å": 3.52, "neighbours": 1, "spins": "opposed", "J_meV": -13.1}, {"pair": "Mn–Mn", "distance_Å": 4.39, "neighbours": 2, "spins": "parallel", "J_meV": 13.0}]}, "measured": ["The measured magnetic order is antiferromagnetic (quoted by Hirai et al., arXiv:1211.1667, 2012).", "The measured Néel temperature is 217 K (quoted by Hirai et al., arXiv:1211.1667, 2012).", "A real order can be non-collinear, or repeat over a longer distance than any of the few arrangements that are calculated.", "Measured: Néel temperature 225 K (orthorhombic).", "Measured: Néel temperature 220 K (marokite)."], "structure": {"cell": {"a": 3.162, "b": 9.994, "c": 9.696}, "sites": [["Ca", "4d", 0.1815, 0.1478, 0.25], ["Mn", "8e", 0.2984, 0.6126, 0.5684], ["O", "4c", 0.093, 0.25, 0], ["O", "4d", 0.3099, 0.8152, 0.25], ["O", "8e", 0.3015, 0.5275, 0.1079]], "relaxed_in": "r²SCAN+U (U = 1.7 eV on Mn)", "starting_structure": "a measured one from the Crystallography Open Database"}, "ground_state": {"method": "r²SCAN+U", "program": "dft", "energy_above_hull_meV_per_atom": 0, "magnetic_order": "antiferromagnetic"}, "notes_on_the_results": {"notes": ["In this calculation it is an insulator.", "All of one atom's couplings add up to: Mn +71.6 meV. In such a sum each counts as positive where it favours this order. The model fades them out between 7 and 14 Å, and each sum is of the faded ones, though the chief couplings are given whole. In the model, parallel spins lie 51 meV per spin above this order, with the structure held.", "In the model this order is stable against every small turn, so no spiral, canting or other order lies lower.", "The response is on a k-mesh of 45 points, with a smearing of 0.05 eV.", "For Cr, Mn, Fe and Ni, r²SCAN's couplings are usually too strong (judging by Alaei et al., arXiv:2504.15764). Classical spins order too low, which partly hides that in the temperature."]}, "run_times": {"this_property": ["r²SCAN single point (56 atoms, 24 k-points, spin-polarised, light settings): 37 s on 16 vCPUs (AMD EPYC).", "r²SCAN single point with exchange couplings (56 atoms, 45 k-points, spin-polarised): 16 min on 16 vCPUs (Intel Xeon).", "UppASD, classical Heisenberg Monte Carlo temperature scan with the model's ground state and spin waves (16 spins and 2,416 couplings per cell, supercells of some thousands of spins): 3.1 min on 2 vCPUs (AMD EPYC).", "Together these used 4.5 vCPU-hours."]}}